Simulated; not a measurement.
{"formula": "Nb2MoTe4Se2", "space_group": "R3m", "property": "band gap", "method": {"name": "HSE06, without phonons or spin–orbit coupling", "program": "dft", "known_error": "In our one test on a magnet of a 4d or 5d metal HSE06's gap was about 2 eV wider than the measured one, and in 44 magnetic insulators of 3d metals it missed by 0.7 eV on average."}, "notes": ["The least direct gap is taken within one spin.", "Spin–orbit coupling, which is left out, may narrow or close this gap.", "In our tests on 257 tellurides, it took 0.2 eV off the gap in the median, and up to 0.6.", "HSE06's band edges were sought on its k-mesh, at points where the ground state's bands lie at or near their edges, and where its own levels pointed to a narrower gap. So a place that symmetry doesn't fix is usually taken from those bands, and is only rough.", "HSE06 with spin–orbit coupling isn't set up here for magnets.", "An atomic sphere holds only a third to three quarters of a 4d or 5d ion's spin.", "Coordinates of k are in the reciprocal axes of the conventional cell.", "The remaining notes are on the crystal's structure and ground state.", "r²SCAN+rVV10 can give a metal moments that are too large, or that the real one lacks, and can choose the wrong order."], "caution": "Some of these results are doubtful; see the notes after them.", "values": {"band_gap_eV": 0.13, "gap_type": "indirect", "valence_top_at": "Γ", "conduction_bottom_at": "near k = (0.38, 0, 0)", "least_direct_gap_eV": 0.29, "least_direct_gap_at": "near k = (0.33, 0.33, 0.68)", "band_gap_with_spin_orbit_eV": null, "sizes_of_the_largest_moments_within_atomic_spheres_μB": {"Nb": 0.65}}, "structure": {"cell": {"a": 3.551, "c": 62.033}, "sites": [["Nb", "3a", 0, 0, 0], ["Nb", "3a", 0, 0, 0.4494], ["Mo", "3a", 0, 0, 0.2243], ["Te", "3a", 0, 0, 0.0857], ["Te", "3a", 0, 0, 0.1464], ["Te", "3a", 0, 0, 0.303], ["Te", "3a", 0, 0, 0.3637], ["Se", "3a", 0, 0, 0.8655], ["Se", "3a", 0, 0, 0.9165]], "relaxed_in": "r²SCAN+rVV10", "starting_structure": "a calculated one from the Alexandria database"}, "ground_state": {"method": "r²SCAN+rVV10", "program": "dft", "energy_above_hull_meV_per_atom": 85, "band_gap_eV": 0.0, "band_gap_with_spin_orbit_eV": 0.0, "magnetic_order": "ferrimagnetic", "kind_of_order_is_decided_in_this_method": false}, "notes_on_the_results": {"notes": ["Both edges belong to the spin of the negative moments.", "HSE06 was started in more than one way, since it can stay in whichever state of an open shell it begins with.", "The run that is given began from a filling of the orbitals that a search in PBEsol+U had found, with a U on the d or f orbitals in its semilocal first stage alone.", "It ends 0.8 meV per atom below the state that HSE06 reaches from r²SCAN+rVV10's moments alone, on the same structure.", "Another state of the electrons lies only 0.8 meV per atom above this one in HSE06, and has no gap, so the result hangs on a very small difference in energy.", "HSE06 can hold up moments and open a false gap in a compound of a 4d or 5d metal that is really a metal, as many ruthenates and molybdates are.", "The remaining notes are on the crystal's structure and ground state.", "The crystal's relaxation began in space group P3m1 with 9 atoms in the primitive cell, and didn't keep that symmetry.", "The magnetic order is undecided, since the lowest states are too close to rank with confidence. Its opposed Nb moments are equal, as in an antiferromagnet, and it counts as ferrimagnetic only because no symmetry relates their sites."]}, "run_times": {"this_property": ["HSE06 single point with band energies, 2 runs (9 atoms, 64 k-points, bands at 9 k-points, spin-polarised): 3.8 to 4.8 min each on 16 vCPUs (Intel Xeon).", "PBEsol+U single point, 4 runs (9 atoms, 16 k-points, spin-polarised): 19 to 25 s each on 4 vCPUs (Intel Xeon), summing to 88 s.", "PBEsol+U search for the lowest filling of the orbitals (9 atoms, 16 k-points, spin-polarised, light settings): 6.1 min on 4 vCPUs (Intel Xeon).", "HSE06 single point with band energies (9 atoms, 64 k-points, bands at 14 k-points, spin-polarised): 22 min on 16 vCPUs (Intel Xeon).", "Together these used 8.6 vCPU-hours."]}}